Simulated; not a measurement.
{"material": "amorphous SiO₂/largely crystalline HfO₂ with an oxide layer of 75% Po and 25% La", "family": "dipole layers between amorphous silica and largely crystalline hafnia", "design": {"dopant": "La", "codopant": "Po", "share": 75}, "added_cations_1e14_per_cm2": {"La": 1.81, "Po": 5.44}, "method": "Learned potentials made this structure. NEP89 quenched the two films, and PET-MAD relaxed them, and then, with every mass set to 25 u, melted the middle of the stack at 5000 K, held it at 3200 K for 4.5 ps, cooled it to 1400 K in 9 ps and then to 100 K, and relaxed it. r²SCAN at 500 eV (PAW, Γ point, dipole correction) then relaxed it for up to 12 steps, towards 0.12 eV/Å. Atoms tagged 0 stayed where the potentials put them, and those tagged 2 moved as one body. The undoped stacks' and crystalline oxides' values were calculated beforehand in the DFT code, with the same PAW files. A threshold shift is the vacuum step of a blank, which is the same stack with a layer of HfO₂, less this stack's.", "check_against_measurements": "This method missed its check: for six elements, differences between mean shifts were 0.32 V off, where 0.25 was allowed and predicting no change gives 0.44. That supports a large change's direction, and not its size. The other quantities are unchecked. No measured shift was compared for Po.", "limits": "There is no silicon channel, gate metal or fixed charge, and the layer was put at the interface by hand. The potentials have no explicit long-range electrostatics. PET-MAD's energies favour large dipoles more than r²SCAN's do, so it probably exaggerates differences between layers. The slab's free faces can set its gap. The melt's height is fixed by an assumed volume for each oxide, which the added thickness mostly repeats.", "note": "This is one small glass. Its step scatters from glass to glass by 0.6 to 1.2 V, depending on the layer, so only the mean of many is a prediction. A state's shares are as the DFT code divides it among the atoms, and another division would give other shares.", "zero_of_the_shifts": "The blank only adds HfO₂ to HfO₂, which should shift nothing, yet its vacuum step lies 0.26 ± 0.05 V from that of the stack with no layer, for an unknown cause. So the zero of these shifts is unsure by about that much, and those from the blank were mostly more negative than the measured ones.", "threshold_shift_of_all_cells_V": {"mean": -0.697, "standard_error": 0.066, "cells": 127, "mean_from_the_stack_with_no_layer": -0.438}, "r2SCAN": {"vacuum_step_hafnia_less_silica_eV": 0.245, "slab_gap_eV": 2.642, "highest_filled_state_shares": {"O": 0.95, "Si": 0.0, "Hf": 0.04, "Po": 0.0, "La": 0.0}, "lowest_empty_state_shares": {"O": 0.47, "Si": 0.03, "Hf": 0.01, "Po": 0.5, "La": 0.0}, "threshold_shift_V": -1.211, "largest_force_left_eV_per_angstrom": 0.116, "dopants": {"La": {"effective_coordination_number": 5.79, "oxygen_bond_angstrom": 2.47, "share_of_its_oxygens_on_Si": 0.58, "share_of_its_oxygens_on_Hf": 0.67}, "Po": {"effective_coordination_number": 3.57, "oxygen_bond_angstrom": 2.07, "share_of_its_oxygens_on_Si": 0.47, "share_of_its_oxygens_on_Hf": 0.47}}, "Si_O_Si_bridges": 40, "oxygens_on_one_Si": 16, "O_O_bonds": 0}, "HSE06_on_that_structure": {"vacuum_step_hafnia_less_silica_eV": 0.248, "slab_gap_eV": 3.615}, "structure_from_the_learned_potentials": {"cell_angstrom": [10.5, 10.5, 29.0], "elements": "O Si Si Si O O O Si O O O O O O O Si O O Si Si O O Si O O Si O O Si O Si O Si O Si O O O Si O O O O O Si Si O O O Si O O O O Si O O Si O O O O O Si O Si O Si Si Si O O O O Hf O O O Hf Hf O Hf O Hf Hf O O Hf O O O O Hf O O O O Hf Hf O O O Hf O O Hf O O O O Hf O Hf Hf O O Hf Hf Hf O O O O O O O O O Hf O O Hf Hf Hf Hf O O O O Hf O O O O Po O Po La O Po O Po O Po O O O O O O O O La O O O Po", "tags": "00010101100101010011101101110001011110000001000010010101011110101100010112121211111222221212111212222222112122211212121121221211112122121122211111111111111111111111111", "positions_angstrom": [[7.743, 0.365, 5.373], [9.655, 6.299, 7.992], [7.18, 1.645, 6.248], [8.388, 6.691, 10.754], [1.966, 5.513, 5.575], [2.743, 3.992, 9.505], [10.245, 7.582, 7.207], [2.066, 9.116, 10.134], [7.472, 3.633, 15.861], [6.762, 8.245, 5.178], [7.498, 1.3, 7.826], [9.441, 1.138, 9.991], [8.402, 5.485, 7.341], [5.639, 9.637, 11.978], [0.429, 5.288, 7.913], [8.653, 0.679, 13.525], [3.124, 0.401, 6.599], [3.268, 7.054, 7.337], [5.134, 7.024, 14.43], [1.935, 3.845, 10.903], [5.875, 3.529, 9.714], [9.973, 4.476, 5.621], [5.815, 4.996, 10.377], [5.174, 4.539, 11.844], [5.882, 6.712, 7.166], [0.818, 6.771, 11.824], [7.478, 7.882, 11.335], [7.223, 10.014, 9.904], [1.796, 0.036, 7.469], [5.55, 1.588, 6.048], [4.544, 6.226, 7.924], [1.172, 7.838, 10.612], [3.195, 3.532, 8.016], [9.119, 6.901, 9.36], [8.71, 4.553, 15.294], [0.727, 2.763, 10.535], [5.418, 5.546, 15.014], [1.057, 1.199, 8.364], [6.973, 10.341, 8.375], [4.412, 6.795, 5.039], [4.245, 4.676, 7.541], [9.366, 8.758, 5.187], [4.045, 2.17, 8.124], [2.838, 3.08, 11.978], [7.913, 9.271, 5.768], [8.308, 4.665, 5.944], [7.144, 5.593, 5.14], [2.264, 9.379, 8.515], [8.296, 5.942, 16.172], [2.872, 6.86, 5.759], [5.365, 10.351, 8.017], [4.994, 6.153, 9.526], [7.734, 9.245, 7.416], [3.52, 8.812, 10.792], [6.051, 6.814, 5.554], [7.385, 5.432, 10.674], [7.751, 3.126, 5.918], [7.126, 9.47, 11.408], [4.644, 1.662, 13.589], [4.669, 7.318, 12.871], [9.496, 10.4, 14.635], [1.903, 3.441, 7.004], [9.643, 6.619, 11.79], [0.908, 4.65, 6.481], [1.347, 5.281, 11.384], [4.279, 8.787, 12.232], [0.64, 10.018, 6.498], [0.274, 8.526, 6.007], [4.538, 0.976, 7.166], [0.565, 1.243, 9.905], [1.712, 7.989, 5.369], [8.211, 9.966, 12.492], [6.171, 0.329, 20.373], [2.17, 6.02, 22.14], [4.487, 3.172, 19.479], [10.143, 2.525, 21.933], [5.444, 6.803, 17.611], [2.171, 9.521, 22.143], [0.551, 2.521, 19.607], [2.021, 6.342, 19.352], [8.875, 0.186, 19.223], [5.299, 6.264, 19.65], [1.357, 0.025, 10.673], [3.636, 9.519, 23.54], [6.301, 0.776, 22.438], [7.416, 2.528, 22.141], [4.888, 6.026, 21.956], [6.301, 7.774, 22.439], [1.054, 7.803, 20.321], [4.931, 0.773, 23.913], [2.032, 5.435, 15.033], [7.747, 4.276, 23.957], [7.334, 9.427, 19.486], [10.32, 5.933, 18.556], [2.433, 2.814, 18.765], [7.413, 9.526, 22.143], [0.605, 1.376, 17.843], [3.636, 2.519, 23.54], [8.893, 2.525, 23.521], [10.185, 7.775, 23.888], [7.745, 0.777, 23.956], [10.142, 6.024, 21.933], [3.635, 6.02, 23.538], [4.888, 9.525, 21.957], [8.961, 8.103, 19.612], [6.33, 5.146, 16.801], [2.488, 7.769, 23.956], [5.418, 9.386, 18.411], [2.488, 4.27, 23.956], [4.932, 7.771, 23.913], [1.056, 0.77, 22.421], [5.994, 4.345, 20.307], [9.225, 7.398, 17.597], [1.056, 4.27, 22.418], [0.907, 0.739, 20.4], [2.488, 0.769, 23.961], [2.621, 0.997, 17.724], [8.893, 6.024, 23.521], [5.721, 8.753, 16.572], [6.508, 7.898, 14.767], [10.187, 4.271, 23.889], [9.55, 1.786, 12.688], [10.184, 0.774, 23.889], [4.932, 4.273, 23.914], [3.691, 7.596, 19.807], [4.889, 2.526, 21.957], [7.513, 5.802, 18.579], [6.58, 0.102, 16.119], [0.101, 9.484, 19.632], [10.366, 9.091, 17.682], [2.171, 2.518, 22.142], [1.853, 7.498, 15.524], [1.056, 7.771, 22.418], [8.892, 9.524, 23.521], [4.189, 9.683, 19.899], [7.415, 6.025, 22.141], [2.413, 9.84, 18.835], [3.601, 5.031, 19.515], [7.746, 7.774, 23.955], [6.301, 4.275, 22.439], [10.141, 9.524, 21.933], [3.966, 0.494, 15.995], [4.174, 1.171, 19.056], [10.35, 7.387, 15.809], [8.986, 5.032, 19.851], [7.466, 1.579, 14.147], [5.81, 1.823, 15.339], [8.907, 7.467, 14.063], [8.747, 5.13, 13.813], [8.639, 2.711, 11.104], [7.636, 8.678, 17.374], [1.442, 4.184, 16.457], [3.339, 9.533, 13.277], [2.587, 0.581, 14.399], [2.315, 2.417, 15.919], [2.075, 6.784, 17.421], [6.969, 1.748, 11.541], [6.3, 7.85, 20.376], [1.071, 7.327, 13.307], [5.29, 3.69, 17.722], [4.073, 7.826, 15.425], [1.791, 9.611, 15.589], [9.192, 0.514, 16.871], [10.064, 3.719, 15.708], [9.309, 3.245, 18.89], [0.949, 4.431, 20.288], [4.876, 2.508, 11.479]]}, "structure_after_r2SCAN": {"cell_angstrom": [10.5, 10.5, 29.0], "elements": "O Si Si Si O O O Si O O O O O O O Si O O Si Si O O Si O O Si O O Si O Si O Si O Si O O O Si O O O O O Si Si O O O Si O O O O Si O O Si O O O O O Si O Si O Si Si Si O O O O Hf O O O Hf Hf O Hf O Hf Hf O O Hf O O O O Hf O O O O Hf Hf O O O Hf O O Hf O O O O Hf O Hf Hf O O Hf Hf Hf O O O O O O O O O Hf O O Hf Hf Hf Hf O O O O Hf O O O O Po O Po La O Po O Po O Po O O O O O O O O La O O O Po", "tags": "00010101100101010011101101110001011110000001000010010101011110101100010112121211111222221212111212222222112122211212121121221211112122121122211111111111111111111111111", "positions_angstrom": [[7.743, 0.365, 5.373], [9.655, 6.299, 7.992], [7.18, 1.645, 6.248], [8.376, 6.683, 10.722], [1.966, 5.513, 5.575], [2.74, 4.034, 9.484], [10.245, 7.582, 7.207], [2.001, 9.115, 10.115], [7.362, 3.738, 15.864], [6.762, 8.245, 5.178], [7.498, 1.3, 7.826], [9.433, 1.351, 10.089], [8.402, 5.485, 7.341], [5.595, 9.683, 11.838], [0.429, 5.288, 7.913], [8.59, 0.59, 13.596], [3.124, 0.401, 6.599], [3.268, 7.054, 7.337], [5.066, 7.195, 14.403], [2.006, 3.888, 10.916], [5.756, 3.574, 9.64], [9.973, 4.476, 5.621], [5.822, 5.01, 10.336], [5.282, 4.593, 11.854], [5.882, 6.712, 7.166], [0.785, 6.789, 11.787], [7.448, 7.869, 11.295], [7.284, 10.055, 9.893], [1.796, 0.036, 7.469], [5.55, 1.588, 6.048], [4.544, 6.226, 7.924], [1.104, 7.825, 10.539], [3.195, 3.532, 8.016], [9.121, 6.939, 9.339], [8.595, 4.607, 15.188], [0.845, 2.756, 10.6], [5.373, 5.724, 14.98], [1.057, 1.199, 8.364], [6.973, 10.341, 8.375], [4.412, 6.795, 5.039], [4.245, 4.676, 7.541], [9.366, 8.758, 5.187], [4.045, 2.17, 8.124], [2.955, 3.181, 11.982], [7.913, 9.271, 5.768], [8.308, 4.665, 5.944], [7.144, 5.593, 5.14], [2.264, 9.379, 8.515], [8.227, 6.052, 15.985], [2.872, 6.86, 5.759], [5.365, 10.351, 8.017], [4.993, 6.196, 9.52], [7.734, 9.245, 7.416], [3.448, 8.804, 10.756], [6.051, 6.814, 5.554], [7.417, 5.407, 10.566], [7.751, 3.126, 5.918], [7.093, 9.454, 11.358], [4.792, 1.794, 13.527], [4.601, 7.425, 12.834], [9.234, 10.13, 14.694], [1.903, 3.441, 7.004], [9.616, 6.595, 11.764], [0.908, 4.65, 6.481], [1.346, 5.297, 11.386], [4.231, 8.872, 12.17], [0.64, 10.018, 6.498], [0.274, 8.526, 6.007], [4.538, 0.976, 7.166], [0.549, 1.284, 9.911], [1.712, 7.989, 5.369], [8.113, 10.007, 12.457], [6.096, 0.704, 20.231], [2.072, 6.396, 22.016], [4.393, 3.498, 19.441], [10.045, 2.901, 21.81], [5.324, 7.048, 17.518], [2.073, 9.897, 22.019], [0.435, 2.88, 19.513], [1.883, 6.622, 19.3], [8.772, 0.514, 19.058], [5.154, 6.613, 19.582], [1.279, 0.01, 10.65], [3.538, 9.896, 23.417], [6.203, 1.153, 22.315], [7.318, 2.904, 22.018], [4.79, 6.402, 21.833], [6.203, 8.15, 22.315], [0.948, 8.15, 20.199], [4.833, 1.15, 23.79], [1.935, 5.558, 14.956], [7.649, 4.653, 23.834], [7.21, 9.77, 19.374], [10.229, 6.27, 18.491], [2.328, 3.174, 18.646], [7.315, 9.902, 22.02], [0.506, 1.73, 17.733], [3.538, 2.895, 23.417], [8.795, 2.901, 23.398], [10.088, 8.151, 23.764], [7.647, 1.154, 23.832], [10.044, 6.4, 21.81], [3.537, 6.396, 23.415], [4.79, 9.901, 21.834], [8.861, 8.447, 19.509], [6.277, 5.395, 16.787], [2.39, 8.145, 23.833], [5.244, 9.685, 18.32], [2.39, 4.646, 23.833], [4.834, 8.147, 23.79], [0.959, 1.146, 22.298], [5.927, 4.712, 20.184], [9.118, 7.708, 17.525], [0.958, 4.646, 22.295], [0.815, 1.099, 20.27], [2.39, 1.145, 23.838], [2.527, 1.327, 17.674], [8.795, 6.4, 23.397], [5.575, 9.01, 16.519], [6.416, 8.107, 14.708], [10.089, 4.648, 23.766], [9.685, 1.601, 12.859], [10.086, 1.15, 23.765], [4.834, 4.649, 23.791], [3.555, 7.912, 19.721], [4.791, 2.903, 21.834], [7.481, 6.133, 18.443], [6.487, 0.385, 16.182], [0.024, 9.825, 19.503], [10.261, 9.382, 17.554], [2.073, 2.894, 22.019], [1.767, 7.602, 15.456], [0.958, 8.147, 22.295], [8.794, 9.9, 23.398], [4.038, 9.992, 19.824], [7.317, 6.401, 22.018], [2.266, 10.137, 18.715], [3.502, 5.335, 19.459], [7.648, 8.15, 23.832], [6.203, 4.652, 22.316], [10.044, 9.9, 21.81], [3.873, 0.603, 15.974], [3.996, 1.484, 19.062], [10.269, 7.527, 15.74], [8.89, 5.4, 19.775], [7.572, 1.666, 14.248], [5.81, 2.065, 15.314], [8.829, 7.564, 14.024], [8.601, 5.016, 13.65], [8.875, 2.825, 11.464], [7.481, 8.899, 17.296], [1.321, 4.336, 16.38], [3.352, 9.766, 13.143], [2.568, 0.675, 14.37], [2.27, 2.628, 15.833], [1.997, 6.955, 17.341], [7.094, 2.047, 11.623], [6.184, 8.201, 20.255], [1.036, 7.415, 13.233], [5.217, 3.923, 17.658], [3.967, 8.006, 15.337], [1.639, 9.719, 15.334], [9.08, 0.832, 16.776], [9.966, 3.806, 15.621], [9.2, 3.628, 18.824], [0.859, 4.788, 20.18], [4.966, 2.586, 11.493]]}, "run_times": ["melt and quench of 2 cells with the learned potential PET-MAD, 64 runs (167 atoms): 2,121 to 5,614 s each on 4 vCPUs (AMD EPYC, Intel Xeon).", "r²SCAN relaxation, 128 runs (167 atoms): 525 to 2,650 s each on 16 vCPUs (AMD EPYC, Intel Xeon).", "HSE06 single point, 4 runs (167 atoms): 605 to 1,013 s each on 16 vCPUs (AMD EPYC)."]}